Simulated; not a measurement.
{"formula": "Bi4Ti3O12", "space_group": "Aea2", "property": "shifts of the vibrations at Γ with pressure", "method": {"name": "harmonic modes at Γ, from force constants by perturbation theory in r²SCAN, in cells with 2% less and more volume, with the shape and atoms relaxed", "program": "The DFT code, with our own scripts for the modes and their slopes", "known_error": "In our tests on 14 insulators without moments, half of 62 measured slopes, all under 10 cm⁻¹ per GPa, were met within 0.4, and nine in ten within 1.1."}, "notes": ["A Grüneisen parameter is −d ln ν/d ln V, and a slope is that times the frequency over the bulk modulus, both at zero pressure and 0 K.", "A line whose frequency is imaginary or zero is given no shift.", "Under 50 cm⁻¹ neither a Grüneisen parameter nor a slope counts as a value, since a small error in the forces can change them much.", "In our tests, two codes' Grüneisen parameters differed by up to 0.15 for lines above 170 cm⁻¹, and mostly by up to 0.4 for those from 90 to 150, and none under 90 was compared. For a line near 90 cm⁻¹ that pressure softens fast, they were −5.9 and −4.4.", "Polar modes are taken at their transverse frequencies.", "A negative frequency is an imaginary one.", "The vibrations are calculated without spin–orbit coupling, which can shift them with such heavy atoms.", "The remaining notes are on the crystal's structure and ground state.", "With spin–orbit coupling a gap in r²SCAN is usually too narrow, so it needn't be nearer the real one than the gap without."], "caution": "Some of these results are doubtful; see the notes after them.", "values": {"highest_mode_slope_cm-1_per_GPa": 6.5, "highest_mode_gruneisen_parameter": 0.64, "least_gruneisen_parameter_of_modes_from_50_cm-1": null, "modes": [{"frequency_cm-1": -54, "symmetry": "B2", "allowed_in": "Raman and infrared", "gruneisen_parameter": null, "slope_cm-1_per_GPa": null, "kinetic_energy_and_motion": "O 96%"}, {"frequency_cm-1": 34, "symmetry": "B1", "allowed_in": "Raman and infrared", "gruneisen_parameter": null, "slope_cm-1_per_GPa": null, "kinetic_energy_and_motion": "Bi 88%"}, {"frequency_cm-1": 36, "symmetry": "A1", "allowed_in": "Raman and infrared", "gruneisen_parameter": null, "slope_cm-1_per_GPa": null, "kinetic_energy_and_motion": "Bi 87%"}, {"frequency_cm-1": 48, "symmetry": "B2", "allowed_in": "Raman and infrared", "gruneisen_parameter": null, "slope_cm-1_per_GPa": null, "kinetic_energy_and_motion": "Bi 69%, O 24%"}, {"frequency_cm-1": 49, "symmetry": "A2", "allowed_in": "Raman", "gruneisen_parameter": null, "slope_cm-1_per_GPa": null, "kinetic_energy_and_motion": "Bi 92%"}, {"frequency_cm-1": 51, "symmetry": "A2", "allowed_in": "Raman", "gruneisen_parameter": 1.8, "slope_cm-1_per_GPa": 1.1, "kinetic_energy_and_motion": "Bi 90%"}, {"frequency_cm-1": 58, "symmetry": "B2", "allowed_in": "Raman and infrared", "gruneisen_parameter": 0.9, "slope_cm-1_per_GPa": 0.6, "kinetic_energy_and_motion": "Bi 76%"}, {"frequency_cm-1": 67, "symmetry": "B2", "allowed_in": "Raman and infrared", "gruneisen_parameter": 1.0, "slope_cm-1_per_GPa": 0.8, "kinetic_energy_and_motion": "Bi 95%"}, {"frequency_cm-1": 71, "symmetry": "B1", "allowed_in": "Raman and infrared", "gruneisen_parameter": 2.5, "slope_cm-1_per_GPa": 2.1, "kinetic_energy_and_motion": "Bi 94%"}, {"frequency_cm-1": 72, "symmetry": "A2", "allowed_in": "Raman", "gruneisen_parameter": 2.6, "slope_cm-1_per_GPa": 2.3, "kinetic_energy_and_motion": "Bi 97%"}, {"frequency_cm-1": 72, "symmetry": "A1", "allowed_in": "Raman and infrared", "gruneisen_parameter": 2.6, "slope_cm-1_per_GPa": 2.3, "kinetic_energy_and_motion": "Bi 81%"}, {"frequency_cm-1": 72, "symmetry": "B2", "allowed_in": "Raman and infrared", "gruneisen_parameter": 3.0, "slope_cm-1_per_GPa": 2.6, "kinetic_energy_and_motion": "Bi 94%"}, {"frequency_cm-1": 74, "symmetry": "B1", "allowed_in": "Raman and infrared", "gruneisen_parameter": null, "slope_cm-1_per_GPa": null, "kinetic_energy_and_motion": "Bi 86%"}, {"frequency_cm-1": 79, "symmetry": "A2", "allowed_in": "Raman", "gruneisen_parameter": -1.1, "slope_cm-1_per_GPa": -1.1, "kinetic_energy_and_motion": "Bi 99%"}, {"frequency_cm-1": 83, "symmetry": "A1", "allowed_in": "Raman and infrared", "gruneisen_parameter": 2.7, "slope_cm-1_per_GPa": 2.7, "kinetic_energy_and_motion": "Bi 93%"}, {"frequency_cm-1": 91, "symmetry": "A1", "allowed_in": "Raman and infrared", "gruneisen_parameter": 1.4, "slope_cm-1_per_GPa": 1.6, "kinetic_energy_and_motion": "Bi 80%"}, {"frequency_cm-1": 96, "symmetry": "B1", "allowed_in": "Raman and infrared", "gruneisen_parameter": 1.5, "slope_cm-1_per_GPa": 1.8, "kinetic_energy_and_motion": "Bi 66%, O 26%"}, {"frequency_cm-1": 102, "symmetry": "B1", "allowed_in": "Raman and infrared", "gruneisen_parameter": 1.1, "slope_cm-1_per_GPa": 1.4, "kinetic_energy_and_motion": "Bi 49%, O 40%"}, {"frequency_cm-1": 105, "symmetry": "A2", "allowed_in": "Raman", "gruneisen_parameter": 0.6, "slope_cm-1_per_GPa": 0.7, "kinetic_energy_and_motion": "Bi 94%"}, {"frequency_cm-1": 111, "symmetry": "A2", "allowed_in": "Raman", "gruneisen_parameter": 0.1, "slope_cm-1_per_GPa": 0.2, "kinetic_energy_and_motion": "Bi 91%"}, {"frequency_cm-1": 126, "symmetry": "A2", "allowed_in": "Raman", "gruneisen_parameter": -0.2, "slope_cm-1_per_GPa": -0.3, "kinetic_energy_and_motion": "O 49%, Ti 36%, Bi 15%"}, {"frequency_cm-1": 131, "symmetry": "A1", "allowed_in": "Raman and infrared", "gruneisen_parameter": -0.8, "slope_cm-1_per_GPa": -1.3, "kinetic_energy_and_motion": "O 51%, Bi 29%, Ti 21%"}, {"frequency_cm-1": 134, "symmetry": "B1", "allowed_in": "Raman and infrared", "gruneisen_parameter": -0.2, "slope_cm-1_per_GPa": -0.3, "kinetic_energy_and_motion": "O 49%, Ti 35%, Bi 16%"}, {"frequency_cm-1": 134, "symmetry": "B2", "allowed_in": "Raman and infrared", "gruneisen_parameter": 0.8, "slope_cm-1_per_GPa": 1.4, "kinetic_energy_and_motion": "O 45%, Bi 36%, Ti 19%"}, {"frequency_cm-1": 142, "symmetry": "A1", "allowed_in": "Raman and infrared", "gruneisen_parameter": 3.5, "slope_cm-1_per_GPa": 6.0, "kinetic_energy_and_motion": "Bi 73%, O 23%"}, {"frequency_cm-1": 144, "symmetry": "B2", "allowed_in": "Raman and infrared", "gruneisen_parameter": 0.9, "slope_cm-1_per_GPa": 1.6, "kinetic_energy_and_motion": "Bi 51%, O 27%, Ti 21%"}, {"frequency_cm-1": 148, "symmetry": "A1", "allowed_in": "Raman and infrared", "gruneisen_parameter": -0.1, "slope_cm-1_per_GPa": -0.2, "kinetic_energy_and_motion": "O 56%, Ti 38%"}, {"frequency_cm-1": 151, "symmetry": "B1", "allowed_in": "Raman and infrared", "gruneisen_parameter": -1.1, "slope_cm-1_per_GPa": -2.0, "kinetic_energy_and_motion": "Bi 77%, O 19%"}, {"frequency_cm-1": 163, "symmetry": "B2", "allowed_in": "Raman and infrared", "gruneisen_parameter": 1.8, "slope_cm-1_per_GPa": 3.5, "kinetic_energy_and_motion": "O 46%, Bi 43%"}, {"frequency_cm-1": 175, "symmetry": "A1", "allowed_in": "Raman and infrared", "gruneisen_parameter": 1.03, "slope_cm-1_per_GPa": 2.2, "kinetic_energy_and_motion": "O 84%"}, {"frequency_cm-1": 175, "symmetry": "B2", "allowed_in": "Raman and infrared", "gruneisen_parameter": 1.72, "slope_cm-1_per_GPa": 3.6, "kinetic_energy_and_motion": "O 88%"}, {"frequency_cm-1": 180, "symmetry": "B2", "allowed_in": "Raman and infrared", "gruneisen_parameter": 0.81, "slope_cm-1_per_GPa": 1.8, "kinetic_energy_and_motion": "O 46%, Ti 30%, Bi 25%"}, {"frequency_cm-1": 187, "symmetry": "A1", "allowed_in": "Raman and infrared", "gruneisen_parameter": 1.02, "slope_cm-1_per_GPa": 2.3, "kinetic_energy_and_motion": "O 67%, Bi 17%, Ti 16%"}, {"frequency_cm-1": 187, "symmetry": "B1", "allowed_in": "Raman and infrared", "gruneisen_parameter": -0.63, "slope_cm-1_per_GPa": -1.4, "kinetic_energy_and_motion": "O 68%, Bi 19%"}, {"frequency_cm-1": 194, "symmetry": "A2", "allowed_in": "Raman", "gruneisen_parameter": -1.35, "slope_cm-1_per_GPa": -3.2, "kinetic_energy_and_motion": "O 88%"}, {"frequency_cm-1": 202, "symmetry": "B1", "allowed_in": "Raman and infrared", "gruneisen_parameter": -0.71, "slope_cm-1_per_GPa": -1.7, "kinetic_energy_and_motion": "O 77%"}, {"frequency_cm-1": 202, "symmetry": "A1", "allowed_in": "Raman and infrared", "gruneisen_parameter": 1.19, "slope_cm-1_per_GPa": 2.9, "kinetic_energy_and_motion": "O 61%, Ti 23%, Bi 16%"}, {"frequency_cm-1": 208, "symmetry": "A2", "allowed_in": "Raman", "gruneisen_parameter": -0.15, "slope_cm-1_per_GPa": -0.4, "kinetic_energy_and_motion": "O 73%, Ti 26%"}, {"frequency_cm-1": 214, "symmetry": "A1", "allowed_in": "Raman and infrared", "gruneisen_parameter": 1.96, "slope_cm-1_per_GPa": 5.1, "kinetic_energy_and_motion": "O 75%, Bi 17%"}, {"frequency_cm-1": 218, "symmetry": "B2", "allowed_in": "Raman and infrared", "gruneisen_parameter": 1.25, "slope_cm-1_per_GPa": 3.3, "kinetic_energy_and_motion": "O 65%, Ti 31%"}, {"frequency_cm-1": 224, "symmetry": "A2", "allowed_in": "Raman", "gruneisen_parameter": 0.27, "slope_cm-1_per_GPa": 0.7, "kinetic_energy_and_motion": "O 80%, Ti 19%"}, {"frequency_cm-1": 226, "symmetry": "B1", "allowed_in": "Raman and infrared", "gruneisen_parameter": 0.08, "slope_cm-1_per_GPa": 0.2, "kinetic_energy_and_motion": "Ti 59%, O 40%"}, {"frequency_cm-1": 229, "symmetry": "B1", "allowed_in": "Raman and infrared", "gruneisen_parameter": -0.49, "slope_cm-1_per_GPa": -1.4, "kinetic_energy_and_motion": "O 76%, Ti 21%"}, {"frequency_cm-1": 232, "symmetry": "A1", "allowed_in": "Raman and infrared", "gruneisen_parameter": 1.02, "slope_cm-1_per_GPa": 2.9, "kinetic_energy_and_motion": "O 86%"}, {"frequency_cm-1": 239, "symmetry": "B2", "allowed_in": "Raman and infrared", "gruneisen_parameter": -1.25, "slope_cm-1_per_GPa": -3.6, "kinetic_energy_and_motion": "O 79%, Ti 20%"}, {"frequency_cm-1": 242, "symmetry": "B1", "allowed_in": "Raman and infrared", "gruneisen_parameter": 0.67, "slope_cm-1_per_GPa": 2.0, "kinetic_energy_and_motion": "O 52%, Ti 45%"}, {"frequency_cm-1": 252, "symmetry": "B1", "allowed_in": "Raman and infrared", "gruneisen_parameter": -0.35, "slope_cm-1_per_GPa": -1.1, "kinetic_energy_and_motion": "Ti 56%, O 41%"}, {"frequency_cm-1": 253, "symmetry": "A1", "allowed_in": "Raman and infrared", "gruneisen_parameter": -0.06, "slope_cm-1_per_GPa": -0.2, "kinetic_energy_and_motion": "O 67%, Ti 26%"}, {"frequency_cm-1": 254, "symmetry": "A2", "allowed_in": "Raman", "gruneisen_parameter": 0.01, "slope_cm-1_per_GPa": 0.0, "kinetic_energy_and_motion": "O 61%, Ti 36%"}, {"frequency_cm-1": 266, "symmetry": "A2", "allowed_in": "Raman", "gruneisen_parameter": 0.56, "slope_cm-1_per_GPa": 1.8, "kinetic_energy_and_motion": "O 62%, Ti 38%"}, {"frequency_cm-1": 269, "symmetry": "B2", "allowed_in": "Raman and infrared", "gruneisen_parameter": null, "slope_cm-1_per_GPa": null, "kinetic_energy_and_motion": "O 89%"}, {"frequency_cm-1": 272, "symmetry": "B1", "allowed_in": "Raman and infrared", "gruneisen_parameter": 1.32, "slope_cm-1_per_GPa": 4.3, "kinetic_energy_and_motion": "O 82%, Ti 16%"}, {"frequency_cm-1": 273, "symmetry": "B2", "allowed_in": "Raman and infrared", "gruneisen_parameter": 0.09, "slope_cm-1_per_GPa": 0.3, "kinetic_energy_and_motion": "O 70%, Ti 29%"}, {"frequency_cm-1": 278, "symmetry": "A1", "allowed_in": "Raman and infrared", "gruneisen_parameter": -0.21, "slope_cm-1_per_GPa": -0.7, "kinetic_energy_and_motion": "O 63%, Ti 35%; stretches Ti–O"}, {"frequency_cm-1": 290, "symmetry": "B1", "allowed_in": "Raman and infrared", "gruneisen_parameter": 2.26, "slope_cm-1_per_GPa": 7.9, "kinetic_energy_and_motion": "O 83%, Ti 16%"}, {"frequency_cm-1": 297, "symmetry": "A2", "allowed_in": "Raman", "gruneisen_parameter": 0.53, "slope_cm-1_per_GPa": 1.9, "kinetic_energy_and_motion": "O 98%"}, {"frequency_cm-1": 298, "symmetry": "B2", "allowed_in": "Raman and infrared", "gruneisen_parameter": 1.84, "slope_cm-1_per_GPa": 6.7, "kinetic_energy_and_motion": "O 68%, Ti 28%"}, {"frequency_cm-1": 304, "symmetry": "A1", "allowed_in": "Raman and infrared", "gruneisen_parameter": -0.23, "slope_cm-1_per_GPa": -0.8, "kinetic_energy_and_motion": "O 69%, Ti 31%"}, {"frequency_cm-1": 310, "symmetry": "B1", "allowed_in": "Raman and infrared", "gruneisen_parameter": 0.38, "slope_cm-1_per_GPa": 1.4, "kinetic_energy_and_motion": "O 65%, Ti 33%"}, {"frequency_cm-1": 314, "symmetry": "A1", "allowed_in": "Raman and infrared", "gruneisen_parameter": 1.03, "slope_cm-1_per_GPa": 3.9, "kinetic_energy_and_motion": "O 61%, Ti 37%"}, {"frequency_cm-1": 321, "symmetry": "A2", "allowed_in": "Raman", "gruneisen_parameter": 1.74, "slope_cm-1_per_GPa": 6.7, "kinetic_energy_and_motion": "O 88%"}, {"frequency_cm-1": 325, "symmetry": "A2", "allowed_in": "Raman", "gruneisen_parameter": 1.32, "slope_cm-1_per_GPa": 5.2, "kinetic_energy_and_motion": "O 89%"}, {"frequency_cm-1": 326, "symmetry": "B2", "allowed_in": "Raman and infrared", "gruneisen_parameter": 2.06, "slope_cm-1_per_GPa": 8.1, "kinetic_energy_and_motion": "O 54%, Ti 45%; stretches Ti–O"}, {"frequency_cm-1": 328, "symmetry": "B1", "allowed_in": "Raman and infrared", "gruneisen_parameter": 1.13, "slope_cm-1_per_GPa": 4.5, "kinetic_energy_and_motion": "O 74%, Ti 26%"}, {"frequency_cm-1": 337, "symmetry": "A1", "allowed_in": "Raman and infrared", "gruneisen_parameter": 0.1, "slope_cm-1_per_GPa": 0.4, "kinetic_energy_and_motion": "O 93%"}, {"frequency_cm-1": 358, "symmetry": "B1", "allowed_in": "Raman and infrared", "gruneisen_parameter": 0.3, "slope_cm-1_per_GPa": 1.3, "kinetic_energy_and_motion": "O 94%"}, {"frequency_cm-1": 361, "symmetry": "A2", "allowed_in": "Raman", "gruneisen_parameter": 1.1, "slope_cm-1_per_GPa": 4.8, "kinetic_energy_and_motion": "O 55%, Ti 44%"}, {"frequency_cm-1": 363, "symmetry": "B2", "allowed_in": "Raman and infrared", "gruneisen_parameter": 1.15, "slope_cm-1_per_GPa": 5.0, "kinetic_energy_and_motion": "O 60%, Ti 38%"}, {"frequency_cm-1": 367, "symmetry": "A1", "allowed_in": "Raman and infrared", "gruneisen_parameter": -0.37, "slope_cm-1_per_GPa": -1.6, "kinetic_energy_and_motion": "O 92%"}, {"frequency_cm-1": 369, "symmetry": "A2", "allowed_in": "Raman", "gruneisen_parameter": 0.51, "slope_cm-1_per_GPa": 2.3, "kinetic_energy_and_motion": "O 90%"}, {"frequency_cm-1": 370, "symmetry": "B2", "allowed_in": "Raman and infrared", "gruneisen_parameter": 0.57, "slope_cm-1_per_GPa": 2.6, "kinetic_energy_and_motion": "O 58%, Ti 41%"}, {"frequency_cm-1": 377, "symmetry": "A1", "allowed_in": "Raman and infrared", "gruneisen_parameter": -0.39, "slope_cm-1_per_GPa": -1.8, "kinetic_energy_and_motion": "O 94%"}, {"frequency_cm-1": 382, "symmetry": "B2", "allowed_in": "Raman and infrared", "gruneisen_parameter": 0.34, "slope_cm-1_per_GPa": 1.6, "kinetic_energy_and_motion": "O 84%, Ti 15%"}, {"frequency_cm-1": 388, "symmetry": "A2", "allowed_in": "Raman", "gruneisen_parameter": 0.75, "slope_cm-1_per_GPa": 3.5, "kinetic_energy_and_motion": "O 84%"}, {"frequency_cm-1": 388, "symmetry": "A1", "allowed_in": "Raman and infrared", "gruneisen_parameter": 0.37, "slope_cm-1_per_GPa": 1.8, "kinetic_energy_and_motion": "O 91%"}, {"frequency_cm-1": 395, "symmetry": "B2", "allowed_in": "Raman and infrared", "gruneisen_parameter": -0.04, "slope_cm-1_per_GPa": -0.2, "kinetic_energy_and_motion": "O 94%"}, {"frequency_cm-1": 398, "symmetry": "B1", "allowed_in": "Raman and infrared", "gruneisen_parameter": 0.46, "slope_cm-1_per_GPa": 2.2, "kinetic_energy_and_motion": "Ti 61%, O 36%"}, {"frequency_cm-1": 399, "symmetry": "A1", "allowed_in": "Raman and infrared", "gruneisen_parameter": 0.38, "slope_cm-1_per_GPa": 1.8, "kinetic_energy_and_motion": "O 95%"}, {"frequency_cm-1": 407, "symmetry": "A2", "allowed_in": "Raman", "gruneisen_parameter": 0.22, "slope_cm-1_per_GPa": 1.1, "kinetic_energy_and_motion": "O 84%, Ti 16%"}, {"frequency_cm-1": 410, "symmetry": "A2", "allowed_in": "Raman", "gruneisen_parameter": 0.37, "slope_cm-1_per_GPa": 1.8, "kinetic_energy_and_motion": "Ti 50%, O 49%"}, {"frequency_cm-1": 412, "symmetry": "B1", "allowed_in": "Raman and infrared", "gruneisen_parameter": -0.41, "slope_cm-1_per_GPa": -2.1, "kinetic_energy_and_motion": "O 98%"}, {"frequency_cm-1": 437, "symmetry": "B1", "allowed_in": "Raman and infrared", "gruneisen_parameter": 0.41, "slope_cm-1_per_GPa": 2.2, "kinetic_energy_and_motion": "O 84%, Ti 16%; stretches Ti–O"}, {"frequency_cm-1": 439, "symmetry": "B2", "allowed_in": "Raman and infrared", "gruneisen_parameter": 0.48, "slope_cm-1_per_GPa": 2.6, "kinetic_energy_and_motion": "O 90%"}, {"frequency_cm-1": 445, "symmetry": "B1", "allowed_in": "Raman and infrared", "gruneisen_parameter": 0.01, "slope_cm-1_per_GPa": 0.1, "kinetic_energy_and_motion": "O 95%"}, {"frequency_cm-1": 456, "symmetry": "B2", "allowed_in": "Raman and infrared", "gruneisen_parameter": 1.03, "slope_cm-1_per_GPa": 5.7, "kinetic_energy_and_motion": "O 90%"}, {"frequency_cm-1": 456, "symmetry": "A1", "allowed_in": "Raman and infrared", "gruneisen_parameter": 0.86, "slope_cm-1_per_GPa": 4.7, "kinetic_energy_and_motion": "O 85%; stretches Ti–O"}, {"frequency_cm-1": 462, "symmetry": "A2", "allowed_in": "Raman", "gruneisen_parameter": 1.39, "slope_cm-1_per_GPa": 7.8, "kinetic_energy_and_motion": "O 100%"}, {"frequency_cm-1": 481, "symmetry": "B1", "allowed_in": "Raman and infrared", "gruneisen_parameter": 0.48, "slope_cm-1_per_GPa": 2.8, "kinetic_energy_and_motion": "O 98%"}, {"frequency_cm-1": 484, "symmetry": "A2", "allowed_in": "Raman", "gruneisen_parameter": 0.46, "slope_cm-1_per_GPa": 2.7, "kinetic_energy_and_motion": "O 85%"}, {"frequency_cm-1": 484, "symmetry": "B2", "allowed_in": "Raman and infrared", "gruneisen_parameter": 0.57, "slope_cm-1_per_GPa": 3.4, "kinetic_energy_and_motion": "O 89%; stretches Ti–O"}, {"frequency_cm-1": 489, "symmetry": "A2", "allowed_in": "Raman", "gruneisen_parameter": 0.58, "slope_cm-1_per_GPa": 3.4, "kinetic_energy_and_motion": "O 88%; stretches Ti–O"}, {"frequency_cm-1": 508, "symmetry": "B1", "allowed_in": "Raman and infrared", "gruneisen_parameter": 1.1, "slope_cm-1_per_GPa": 6.8, "kinetic_energy_and_motion": "O 99%; stretches Ti–O"}, {"frequency_cm-1": 512, "symmetry": "A1", "allowed_in": "Raman and infrared", "gruneisen_parameter": 0.48, "slope_cm-1_per_GPa": 3.0, "kinetic_energy_and_motion": "O 75%, Ti 24%; stretches Ti–O"}, {"frequency_cm-1": 513, "symmetry": "A2", "allowed_in": "Raman", "gruneisen_parameter": 0.79, "slope_cm-1_per_GPa": 4.9, "kinetic_energy_and_motion": "O 94%; stretches Ti–O"}, {"frequency_cm-1": 516, "symmetry": "B2", "allowed_in": "Raman and infrared", "gruneisen_parameter": 0.55, "slope_cm-1_per_GPa": 3.4, "kinetic_energy_and_motion": "O 75%, Ti 24%; stretches Ti–O"}, {"frequency_cm-1": 528, "symmetry": "B1", "allowed_in": "Raman and infrared", "gruneisen_parameter": 0.64, "slope_cm-1_per_GPa": 4.1, "kinetic_energy_and_motion": "O 96%"}, {"frequency_cm-1": 549, "symmetry": "A1", "allowed_in": "Raman and infrared", "gruneisen_parameter": 0.3, "slope_cm-1_per_GPa": 2.0, "kinetic_energy_and_motion": "O 96%; stretches Ti–O"}, {"frequency_cm-1": 553, "symmetry": "B2", "allowed_in": "Raman and infrared", "gruneisen_parameter": 0.18, "slope_cm-1_per_GPa": 1.2, "kinetic_energy_and_motion": "O 94%; stretches Ti–O"}, {"frequency_cm-1": 553, "symmetry": "A2", "allowed_in": "Raman", "gruneisen_parameter": -0.14, "slope_cm-1_per_GPa": -0.9, "kinetic_energy_and_motion": "O 96%"}, {"frequency_cm-1": 558, "symmetry": "B1", "allowed_in": "Raman and infrared", "gruneisen_parameter": 1.04, "slope_cm-1_per_GPa": 7.0, "kinetic_energy_and_motion": "O 97%; stretches Ti–O"}, {"frequency_cm-1": 567, "symmetry": "A1", "allowed_in": "Raman and infrared", "gruneisen_parameter": 0.56, "slope_cm-1_per_GPa": 3.8, "kinetic_energy_and_motion": "O 93%; stretches Ti–O"}, {"frequency_cm-1": 587, "symmetry": "B2", "allowed_in": "Raman and infrared", "gruneisen_parameter": -0.07, "slope_cm-1_per_GPa": -0.5, "kinetic_energy_and_motion": "O 88%"}, {"frequency_cm-1": 609, "symmetry": "A1", "allowed_in": "Raman and infrared", "gruneisen_parameter": -0.07, "slope_cm-1_per_GPa": -0.5, "kinetic_energy_and_motion": "O 97%; stretches Ti–O"}, {"frequency_cm-1": 654, "symmetry": "B2", "allowed_in": "Raman and infrared", "gruneisen_parameter": 0.23, "slope_cm-1_per_GPa": 1.8, "kinetic_energy_and_motion": "O 71%, Ti 28%; stretches Ti–O"}, {"frequency_cm-1": 666, "symmetry": "B1", "allowed_in": "Raman and infrared", "gruneisen_parameter": 1.16, "slope_cm-1_per_GPa": 9.4, "kinetic_energy_and_motion": "O 78%, Ti 22%; stretches Ti–O"}, {"frequency_cm-1": 666, "symmetry": "A2", "allowed_in": "Raman", "gruneisen_parameter": 1.06, "slope_cm-1_per_GPa": 8.5, "kinetic_energy_and_motion": "O 78%, Ti 22%; stretches Ti–O"}, {"frequency_cm-1": 780, "symmetry": "A2", "allowed_in": "Raman", "gruneisen_parameter": 0.68, "slope_cm-1_per_GPa": 6.4, "kinetic_energy_and_motion": "O 94%; stretches Ti–O"}, {"frequency_cm-1": 781, "symmetry": "B1", "allowed_in": "Raman and infrared", "gruneisen_parameter": 0.68, "slope_cm-1_per_GPa": 6.5, "kinetic_energy_and_motion": "O 94%; stretches Ti–O"}, {"frequency_cm-1": 795, "symmetry": "B2", "allowed_in": "Raman and infrared", "gruneisen_parameter": 0.74, "slope_cm-1_per_GPa": 7.1, "kinetic_energy_and_motion": "O 77%, Ti 23%; stretches Ti–O"}, {"frequency_cm-1": 830, "symmetry": "A2", "allowed_in": "Raman", "gruneisen_parameter": 0.69, "slope_cm-1_per_GPa": 6.9, "kinetic_energy_and_motion": "O 96%; stretches Ti–O"}, {"frequency_cm-1": 847, "symmetry": "A1", "allowed_in": "Raman and infrared", "gruneisen_parameter": 0.64, "slope_cm-1_per_GPa": 6.5, "kinetic_energy_and_motion": "O 75%, Ti 25%; stretches Ti–O"}], "bulk_modulus_GPa": 83, "percent_change_of_axes_for_1_percent_of_volume": {"a": 0.22, "b": 0.4, "c": 0.38}}, "structure": {"cell": {"a": 5.425, "b": 33.003, "c": 5.478}, "sites": [["Bi", "8b", 0.0006, 0.0662, 0], ["Bi", "8b", 0.023, 0.2114, 0.0219], ["Ti", "4a", 0, 0, 0.4551], ["Ti", "8b", 0.002, 0.3723, 0.9498], ["O", "8b", 0.0578, 0.1801, 0.4408], ["O", "8b", 0.0701, 0.4416, 0.9042], ["O", "8b", 0.2059, 0.3766, 0.6389], ["O", "8b", 0.2272, 0.11, 0.7009], ["O", "8b", 0.2387, 0.2501, 0.7443], ["O", "8b", 0.2454, 0.0092, 0.1687]], "relaxed_in": "r²SCAN", "starting_structure": "a calculated one from the Materials Project"}, "ground_state": {"method": "r²SCAN", "program": "dft", "energy_above_hull_meV_per_atom": 0, "magnetic_order": "none"}, "notes_on_the_results": {"notes": ["The lines at 49, 74 and 269 cm⁻¹ move too unevenly on the two sides to have a single slope. Squeezing and stretching give Grüneisen parameters of 4.25 and −6.56 at 49 cm⁻¹; 3.86 and 0.17 at 74 cm⁻¹; 1.50 and 0.82 at 269 cm⁻¹. Any other figure for such a line is the mean of the two sides', and counts as no value.", "The lowest frequency is too near zero to tell whether the crystal would distort, since for such a vibration a real one under 60 cm⁻¹ can't be told from an imaginary one.", "Its harmonic spectrum, by frozen waves, has a mode of 54i cm⁻¹ at Γ, so the crystal may distort at 0 K, and all of this is for the undistorted structure.", "The remaining notes are on the crystal's structure and ground state.", "The ground state's band edges weren't searched for again with spin–orbit coupling, so its gap with that may be too wide.", "Without spin–orbit coupling, a wide gap in r²SCAN of an oxide of Bi is typically within about 10% of the measured edge of absorption."]}, "run_times": {"this_property": ["r²SCAN relaxation in a fixed cell, 8 runs (38 atoms, 96 k-points): from 95 s (5 steps) to 8.2 min (8 steps) on 16 vCPUs, summing to 24 min.", "r²SCAN DFPT Γ-point phonons with their ground state, 3 runs (38 atoms, 30 k-points): 2.5 to 3.4 min each on 16 vCPUs (AMD EPYC), summing to 8.8 min.", "Together these used 8.7 vCPU-hours."]}}